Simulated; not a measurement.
{"material": "amorphous SiO₂/largely crystalline HfO₂ with an oxide layer of 75% Sc and 25% Mo", "family": "dipole layers between amorphous silica and largely crystalline hafnia", "design": {"dopant": "Sc", "codopant": "Mo", "share": 25}, "added_cations_1e14_per_cm2": {"Mo": 1.81, "Sc": 5.44}, "method": "Learned potentials made this structure. NEP89 quenched the two films, and PET-MAD relaxed them, and then, with every mass set to 25 u, melted the middle of the stack at 5000 K, held it at 3200 K for 4.5 ps, cooled it to 1400 K in 9 ps and then to 100 K, and relaxed it. r²SCAN at 500 eV (PAW, Γ point, dipole correction) then relaxed it for up to 12 steps, towards 0.12 eV/Å. Atoms tagged 0 stayed where the potentials put them, and those tagged 2 moved as one body. The undoped stacks' and crystalline oxides' values were calculated beforehand in the DFT code, with the same PAW files. A threshold shift is the vacuum step of a blank, which is the same stack with a layer of HfO₂, less this stack's.", "check_against_measurements": "This method missed its check: for six elements, differences between mean shifts were 0.32 V off, where 0.25 was allowed and predicting no change gives 0.44. That supports a large change's direction, and not its size. The other quantities are unchecked. No measured shift was compared for Mo. Measured with Sc alone, in other stacks: −0.05 V for a whole film of its oxide, with fixed charge taken out (Adachi et al., ECS Transactions 11(4), 157, 2007).", "limits": "There is no silicon channel, gate metal or fixed charge, and the layer was put at the interface by hand. The potentials have no explicit long-range electrostatics. PET-MAD's energies favour large dipoles more than r²SCAN's do, so it probably exaggerates differences between layers. The slab's free faces can set its gap. The melt's height is fixed by an assumed volume for each oxide, which the added thickness mostly repeats.", "note": "This is one small glass. Its step scatters from glass to glass by 0.6 to 1.2 V, depending on the layer, so only the mean of many is a prediction. A state's shares are as the DFT code divides it among the atoms, and another division would give other shares.", "zero_of_the_shifts": "The blank only adds HfO₂ to HfO₂, which should shift nothing, yet its vacuum step lies 0.26 ± 0.05 V from that of the stack with no layer, for an unknown cause. So the zero of these shifts is unsure by about that much, and those from the blank were mostly more negative than the measured ones. This layer's mean shift is negative from the blank and positive from the stack with no layer, so the calculation doesn't show which way it moves a threshold.", "threshold_shift_of_all_cells_V": {"mean": -0.052, "standard_error": 0.078, "cells": 125, "mean_from_the_stack_with_no_layer": 0.204}, "r2SCAN": {"vacuum_step_hafnia_less_silica_eV": -1.092, "slab_gap_eV": 2.848, "highest_filled_state_shares": {"O": 0.95, "Si": 0.0, "Hf": 0.04, "Mo": 0.0, "Sc": 0.01}, "lowest_empty_state_shares": {"O": 0.38, "Si": 0.01, "Hf": 0.0, "Mo": 0.56, "Sc": 0.04}, "threshold_shift_V": -0.296, "largest_force_left_eV_per_angstrom": 0.087, "dopants": {"Mo": {"effective_coordination_number": 4.72, "oxygen_bond_angstrom": 1.838, "share_of_its_oxygens_on_Si": 0.1, "share_of_its_oxygens_on_Hf": 0.3}, "Sc": {"effective_coordination_number": 5.63, "oxygen_bond_angstrom": 2.104, "share_of_its_oxygens_on_Si": 0.17, "share_of_its_oxygens_on_Hf": 0.69}}, "Si_O_Si_bridges": 44, "oxygens_on_one_Si": 8, "O_O_bonds": 0}, "structure_from_the_learned_potentials": {"cell_angstrom": [10.5, 10.5, 29.0], "elements": "O O O Si O O Si Si O O O O O O Si O O Si Si O O O Si O O Si Si Si Si O O O Si Si O O O O O O O O O Si O Si O O O O O O Si Si Si O Si O Si O Si O O Si O Si Si O O O O O O O Hf O O O Hf O O O Hf O O O O Hf Hf Hf O Hf Hf Hf O Hf Hf O Hf O Hf Hf O O O Hf Hf O O O O O Hf O O O Hf O O O Hf Hf O Hf O Hf Hf O O O O O O O O O Hf O O O O O O O O O O Mo O Sc Sc O O Sc Sc O Mo O O O O O O Sc O O Sc", "tags": "00101011101100111000011000001111010101111000110011001100011111110000110021212221121112122211212111211121221221111212221222212111111222112222121211111111111111111111111", "positions_angstrom": [[1.993, 1.491, 8.744], [4.124, 2.274, 7.348], [4.06, 8.031, 12.636], [9.264, 4.665, 5.823], [8.709, 8.688, 9.779], [5.684, 2.677, 5.316], [4.893, 9.946, 9.351], [3.856, 4.043, 11.017], [8.286, 0.572, 10.275], [8.797, 4.752, 7.378], [7.366, 8.946, 12.11], [0.981, 5.781, 9.62], [2.145, 7.383, 7.808], [10.11, 0.345, 8.5], [6.702, 5.28, 10.713], [10.25, 8.982, 12.728], [3.561, 3.632, 9.49], [0.971, 0.713, 7.737], [4.201, 2.12, 5.742], [4.209, 0.537, 5.38], [8.827, 8.846, 5.833], [4.086, 2.657, 11.825], [8.762, 10.147, 9.057], [0.707, 1.694, 6.454], [6.186, 9.282, 5.812], [2.077, 8.446, 6.575], [9.853, 7.606, 6.143], [4.667, 9.713, 6.2], [5.065, 1.444, 11.407], [4.558, 0.117, 12.243], [7.76, 4.687, 11.814], [6.811, 4.768, 9.156], [0.854, 7.152, 8.772], [9.129, 4.029, 12.445], [7.365, 2.613, 7.447], [5.172, 4.976, 11.161], [4.688, 10.034, 7.789], [3.72, 9.165, 10.168], [1.164, 6.905, 12.072], [0.778, 8.319, 9.992], [2.041, 9.494, 12.055], [10.065, 7.369, 7.769], [2.804, 2.816, 5.169], [7.881, 3.848, 8.364], [4.908, 0.991, 9.854], [8.082, 2.034, 10.855], [1.689, 9.894, 7.18], [1.978, 3.761, 7.446], [10.421, 4.618, 11.678], [7.001, 6.838, 10.644], [3.549, 8.567, 5.9], [7.71, 10.076, 7.836], [3.614, 9.367, 11.768], [1.158, 5.519, 11.232], [2.926, 2.761, 8.314], [8.186, 3.61, 5.15], [1.425, 3.113, 6.06], [6.197, 9.137, 9.755], [8.033, 0.657, 16.183], [7.094, 5.226, 16.812], [7.334, 8.401, 10.62], [9.05, 2.429, 12.093], [6.577, 2.019, 11.509], [0.848, 8.445, 11.64], [9.304, 6.249, 5.406], [7.235, 2.443, 5.824], [7.643, 9.903, 6.226], [7.726, 0.898, 5.534], [8.525, 3.049, 9.643], [2.558, 4.799, 11.582], [0.268, 4.088, 5.49], [0.856, 7.983, 5.591], [8.278, 4.823, 23.797], [6.814, 5.117, 19.704], [1.734, 3.071, 23.421], [8.629, 10.486, 17.507], [8.276, 1.324, 23.793], [0.262, 10.072, 22.036], [9.649, 8.321, 22.323], [0.411, 2.391, 17.392], [9.49, 8.242, 20.164], [0.26, 3.073, 22.034], [0.306, 8.134, 18.443], [8.414, 10.209, 14.87], [4.134, 4.721, 20.182], [2.985, 10.078, 21.838], [6.998, 8.42, 19.567], [1.735, 10.072, 23.424], [1.735, 6.57, 23.417], [6.985, 6.571, 23.425], [9.478, 4.814, 20.187], [3.229, 2.899, 19.579], [4.401, 8.323, 22.32], [2.235, 10.054, 19.962], [3.029, 8.324, 23.79], [1.156, 0.495, 17.192], [5.547, 9.799, 19.411], [2.483, 9.575, 18.046], [6.981, 3.071, 23.422], [1.629, 4.377, 19.61], [10.449, 3.168, 19.253], [10.425, 3.075, 15.472], [0.586, 1.322, 23.85], [1.591, 8.071, 20.083], [3.029, 4.821, 23.788], [9.648, 1.322, 22.322], [10.271, 9.469, 14.691], [5.838, 8.325, 23.85], [5.511, 3.07, 22.032], [0.487, 0.821, 15.239], [1.626, 1.648, 19.57], [1.706, 6.82, 17.896], [8.783, 6.056, 16.228], [2.987, 6.573, 21.834], [4.119, 8.7, 20.243], [5.513, 6.573, 22.035], [4.396, 1.321, 22.322], [0.588, 4.824, 23.847], [3.067, 1.264, 16.902], [8.236, 10.072, 21.839], [6.984, 10.072, 23.422], [9.647, 4.822, 22.322], [8.279, 8.322, 23.795], [7.369, 2.88, 19.84], [0.588, 8.319, 23.848], [2.608, 6.219, 19.682], [8.075, 6.666, 19.763], [9.355, 4.18, 14.034], [1.999, 3.483, 15.145], [9.411, 1.632, 20.213], [6.911, 0.852, 19.724], [8.235, 6.572, 21.839], [0.263, 6.571, 22.028], [5.836, 4.822, 23.847], [3.98, 6.602, 15.511], [8.495, 3.144, 18.303], [4.4, 4.821, 22.318], [5.835, 1.321, 23.848], [2.982, 3.067, 21.835], [3.027, 1.323, 23.798], [4.118, 1.048, 20.098], [8.233, 3.075, 21.838], [5.817, 9.224, 14.788], [5.515, 10.073, 22.029], [0.27, 10.138, 18.955], [9.068, 7.622, 14.954], [9.119, 6.972, 17.961], [4.643, 7.771, 14.382], [5.845, 3.032, 18.492], [7.5, 8.5, 13.936], [8.671, 10.237, 19.572], [5.081, 3.816, 15.869], [4.17, 6.626, 18.441], [3.354, 7.94, 17.161], [5.324, 5.015, 18.326], [5.013, 9.391, 17.575], [3.525, 2.91, 15.91], [3.415, 3.643, 17.726], [6.466, 1.076, 16.32], [4.132, 1.695, 14.763], [0.501, 9.018, 16.498], [3.456, 9.017, 15.307], [6.187, 6.911, 14.07], [4.697, 0.065, 15.96], [10.155, 4.742, 16.468], [8.596, 2.165, 15.796], [6.956, 3.155, 16.76]]}, "structure_after_r2SCAN": {"cell_angstrom": [10.5, 10.5, 29.0], "elements": "O O O Si O O Si Si O O O O O O Si O O Si Si O O O Si O O Si Si Si Si O O O Si Si O O O O O O O O O Si O Si O O O O O O Si Si Si O Si O Si O Si O O Si O Si Si O O O O O O O Hf O O O Hf O O O Hf O O O O Hf Hf Hf O Hf Hf Hf O Hf Hf O Hf O Hf Hf O O O Hf Hf O O O O O Hf O O O Hf O O O Hf Hf O Hf O Hf Hf O O O O O O O O O Hf O O O O O O O O O O Mo O Sc Sc O O Sc Sc O Mo O O O O O O Sc O O Sc", "tags": "00101011101100111000011000001111010101111000110011001100011111110000110021212221121112122211212111211121221221111212221222212111111222112222121211111111111111111111111", "positions_angstrom": [[1.993, 1.491, 8.744], [4.124, 2.274, 7.348], [4.021, 7.995, 12.449], [9.264, 4.665, 5.823], [8.697, 8.71, 9.762], [5.684, 2.677, 5.316], [4.885, 10.019, 9.342], [3.804, 4.045, 11.017], [8.361, 0.62, 10.312], [8.797, 4.752, 7.378], [7.34, 8.881, 12.069], [0.947, 5.786, 9.635], [2.145, 7.383, 7.808], [10.11, 0.345, 8.5], [6.593, 5.328, 10.634], [10.213, 8.946, 12.55], [3.538, 3.635, 9.491], [0.971, 0.713, 7.737], [4.201, 2.12, 5.742], [4.209, 0.537, 5.38], [8.827, 8.846, 5.833], [4.113, 2.684, 11.832], [8.757, 10.178, 9.066], [0.707, 1.694, 6.454], [6.186, 9.282, 5.812], [2.077, 8.446, 6.575], [9.853, 7.606, 6.143], [4.667, 9.713, 6.2], [5.081, 1.471, 11.397], [4.581, 0.12, 12.2], [7.643, 4.782, 11.764], [6.746, 4.715, 9.122], [0.854, 7.152, 8.772], [8.992, 4.194, 12.459], [7.365, 2.613, 7.447], [5.072, 5.047, 11.111], [4.688, 10.034, 7.789], [3.693, 9.238, 10.108], [1.311, 6.971, 12.018], [0.794, 8.348, 9.93], [2.035, 9.574, 12.002], [10.065, 7.369, 7.769], [2.804, 2.816, 5.169], [7.881, 3.848, 8.364], [4.897, 1.066, 9.834], [8.113, 2.085, 10.875], [1.689, 9.894, 7.18], [1.978, 3.761, 7.446], [10.309, 4.835, 11.79], [6.906, 6.87, 10.455], [3.549, 8.567, 5.9], [7.71, 10.076, 7.836], [3.605, 9.397, 11.712], [1.133, 5.558, 11.252], [2.926, 2.761, 8.314], [8.186, 3.61, 5.15], [1.425, 3.113, 6.06], [6.2, 9.252, 9.767], [7.905, 0.526, 15.907], [6.998, 5.038, 16.458], [7.306, 8.413, 10.563], [9.027, 2.584, 12.132], [6.599, 2.033, 11.504], [0.894, 8.481, 11.559], [9.304, 6.249, 5.406], [7.235, 2.443, 5.824], [7.643, 9.903, 6.226], [7.726, 0.898, 5.534], [8.552, 3.092, 9.652], [2.458, 4.706, 11.596], [0.268, 4.088, 5.49], [0.856, 7.983, 5.591], [8.07, 4.673, 23.508], [6.606, 5.004, 19.317], [1.526, 2.92, 23.132], [8.49, 10.35, 17.231], [8.068, 1.174, 23.504], [0.054, 9.922, 21.747], [9.441, 8.171, 22.034], [0.238, 2.205, 17.142], [9.281, 8.089, 19.88], [0.052, 2.923, 21.745], [0.075, 7.94, 18.157], [8.295, 10.055, 14.634], [3.944, 4.571, 19.891], [2.777, 9.928, 21.549], [6.799, 8.324, 19.301], [1.526, 9.922, 23.135], [1.527, 6.42, 23.128], [6.777, 6.421, 23.136], [9.224, 4.597, 19.905], [3.054, 2.75, 19.308], [4.193, 8.173, 22.031], [2.007, 9.858, 19.705], [2.821, 8.173, 23.501], [1.045, 0.347, 16.981], [5.351, 9.716, 19.182], [2.4, 9.502, 17.814], [6.773, 2.921, 23.133], [1.434, 4.237, 19.344], [10.262, 3.037, 18.975], [10.324, 2.928, 15.316], [0.378, 1.172, 23.561], [1.379, 7.895, 19.798], [2.821, 4.671, 23.499], [9.44, 1.172, 22.033], [10.164, 9.347, 14.508], [5.629, 8.175, 23.561], [5.302, 2.92, 21.743], [0.373, 0.693, 15.027], [1.455, 1.487, 19.256], [1.544, 6.698, 17.619], [8.711, 5.768, 15.87], [2.779, 6.423, 21.545], [3.92, 8.551, 19.965], [5.305, 6.423, 21.746], [4.188, 1.171, 22.033], [0.38, 4.674, 23.558], [2.942, 1.181, 16.654], [8.028, 9.922, 21.55], [6.776, 9.922, 23.133], [9.438, 4.672, 22.034], [8.071, 8.172, 23.506], [7.182, 2.814, 19.54], [0.38, 8.169, 23.559], [2.44, 6.067, 19.394], [7.836, 6.568, 19.445], [9.093, 4.373, 14.075], [1.833, 3.388, 14.863], [9.25, 1.485, 19.928], [6.744, 0.75, 19.446], [8.027, 6.422, 21.55], [0.055, 6.421, 21.739], [5.628, 4.671, 23.558], [3.843, 6.47, 15.313], [8.297, 2.953, 17.99], [4.192, 4.671, 22.029], [5.627, 1.171, 23.559], [2.774, 2.917, 21.546], [2.819, 1.173, 23.509], [3.958, 0.928, 19.853], [8.024, 2.925, 21.549], [5.719, 9.008, 14.707], [5.307, 9.923, 21.74], [0.099, 9.948, 18.68], [9.019, 7.47, 14.757], [8.924, 6.774, 17.667], [4.547, 7.625, 14.198], [5.65, 2.884, 18.197], [7.393, 8.296, 13.853], [8.481, 10.121, 19.294], [4.9, 3.77, 15.694], [4.005, 6.484, 18.158], [3.192, 7.842, 16.916], [5.102, 4.849, 17.901], [4.869, 9.307, 17.34], [3.358, 2.826, 15.666], [3.184, 3.553, 17.461], [6.34, 0.942, 16.02], [4.016, 1.624, 14.545], [0.434, 8.876, 16.282], [3.318, 8.911, 15.065], [6.074, 6.732, 13.853], [4.548, -0.049, 15.724], [10.08, 4.525, 16.44], [8.471, 2.028, 15.49], [6.81, 2.994, 16.47]]}, "run_times": ["melt and quench of 2 cells with the learned potential PET-MAD, 64 runs (167 atoms): 2,486 to 5,265 s each on 4 vCPUs (AMD EPYC, Intel Xeon).", "r²SCAN relaxation, 127 runs (167 atoms): 100 to 968 s each on 16 vCPUs (AMD EPYC, Intel Xeon).", "HSE06 single point, 4 runs (167 atoms): 435 to 449 s each on 16 vCPUs (AMD EPYC)."]}